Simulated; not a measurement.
{"series": "Exchange of hydroxide, oxide or water for H₂O₂, to give Nb(V) with n × peroxide, at a net charge of 0", "what_changes": "the number of ligands, n", "about": "These values are gathered from the members' own records, and the series may have further members that aren't given here. A pair of members is compared in the methods that have both. The methods disagree on it if two put it in opposite orders, each by more than any stated margin, and it's otherwise too close to tell if one is within that margin. Signs are counted likewise. A percentage is null where the mean size is within the margin. Agreement between methods doesn't show that they're right.", "quantities": [{"quantity": "log₁₀ K of exchange, with 12 outer waters", "methods_and_checks": ["Single points in def2-TZVPD and SMD water, with any CCSD(T) in a local approximation (DLPNO) and near its basis limit, on B3LYP-D4's structures and vibrations of the lowest forms that a learned potential proposed, at 25 °C. Any CCSD(T) has ωB97M-V's outer waters. All methods share their arrangements, which scatter by about 6 kJ/mol a solute, so small differences between members may be chance. We found too few measured constants of this sort to check it. As a rough guide, this is the check of our binding constants. Against 553 binding constants that were measured, or follow from measured constants, ωB97M-V's values with 12 outer waters were 2.5 powers of ten off on average (50% of their mean size), with a mean error of +1.8.", "The local approximation can err more for a metal's oxo ions than for other species. On seven such reactions it was within 0.04 eV of canonical CCSD(T) for four, and off by 1.0, 2.2 and 2.3 powers of ten for the rest, the last being for HMnO₄'s pKa with no outer waters, which it puts at −2.0 against the canonical −4.3 (about 50% off)."], "members": [{"member": "n = 1", "note": "[NbO(OH)₃(H₂O)₂] + H₂O₂ ⇌ [NbO(O₂)(OH)(H₂O)₃] + H₂O.", "ωB97M-V": 7.1, "PBE0-D3(BJ)": 7.6, "r²SCAN-D4": 8.4}, {"member": "n = 2", "note": "[NbO(O₂)(OH)(H₂O)₃] + H₂O₂ ⇌ [Nb(O₂)₂(OH)(H₂O)₃] + H₂O.", "ωB97M-V": 5.2, "PBE0-D3(BJ)": 4.8, "r²SCAN-D4": 6.3, "CCSD(T)": 4.8}]}, {"quantity": "log₁₀ K of exchange, with no outer waters", "methods_and_checks": ["Single points in def2-TZVPD and SMD water, with any CCSD(T) in a local approximation (DLPNO) and near its basis limit, on B3LYP-D4's structures and vibrations of the lowest forms that a learned potential proposed, at 25 °C. Each species' form was chosen by ωB97M-V, allowing for outer waters, and so needn't be its lowest without them, or in another method. We found too few measured constants of this sort to check it. As a rough guide, this is the check of our binding constants. Against 553 binding constants that were measured, or follow from measured constants, ωB97M-V's values with no outer waters were 9.3 powers of ten off on average (185% of their mean size), with a mean error of +9.3.", "The local approximation can err more for a metal's oxo ions than for other species. On seven such reactions it was within 0.04 eV of canonical CCSD(T) for four, and off by 1.0, 2.2 and 2.3 powers of ten for the rest, the last being for HMnO₄'s pKa with no outer waters, which it puts at −2.0 against the canonical −4.3 (about 50% off)."], "members": [{"member": "n = 1", "note": "[NbO(OH)₃(H₂O)₂] + H₂O₂ ⇌ [NbO(O₂)(OH)(H₂O)₃] + H₂O.", "ωB97M-V": 2.8, "PBE0-D3(BJ)": 2.8, "r²SCAN-D4": 4.6, "LC-ωPBE-D3(BJ)": 2.5}, {"member": "n = 2", "note": "[NbO(O₂)(OH)(H₂O)₃] + H₂O₂ ⇌ [Nb(O₂)₂(OH)(H₂O)₃] + H₂O.", "ωB97M-V": 3.1, "PBE0-D3(BJ)": 2.9, "r²SCAN-D4": 5.1, "LC-ωPBE-D3(BJ)": 2.4, "CCSD(T)": 2.7}]}, {"quantity": "the product's shortest bond from the centre to that ligand, in Å", "methods_and_checks": ["B3LYP-D4 in C-PCM water, with no outer waters. Each species' form was chosen by ωB97M-V, allowing for outer waters, and so needn't be its lowest without them, or in another method."], "members": [{"member": "n = 1", "note": "In [NbO(O₂)(OH)(H₂O)₃].", "B3LYP-D4": 1.999}, {"member": "n = 2", "note": "In [Nb(O₂)₂(OH)(H₂O)₃].", "B3LYP-D4": 1.968}]}]}